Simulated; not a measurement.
{"formula": "Hf2Ni3IrSi4", "space_group": "P-4m2", "property": "Mössbauer parameters", "of": {"nucleus": "193Ir"}, "method": {"name": "r²SCAN", "program": "dft", "known_error": "These runs use's own PAW data, which differ from the ground state's."}, "notes": ["Spin–orbit coupling is left out, which can move the gradients at and beside Hf and Ir. In our tests it moved some heavy elements' by next to nothing, and Bi's in Bi₂Se₃ by over half."], "structure": {"cell": {"a": 3.735, "c": 9.856}, "sites": [["Hf", "2g", 0, 0.5, 0.2496], ["Ni", "1a", 0, 0, 0], ["Ni", "2g", 0, 0.5, 0.6325], ["Ir", "1b", 0.5, 0.5, 0], ["Si", "1c", 0.5, 0.5, 0.5], ["Si", "1d", 0, 0, 0.5], ["Si", "2g", 0, 0.5, 0.8549]], "relaxed_in": "r²SCAN", "starting_structure": "a calculated one from the Alexandria database"}, "values": {"sites": {"Ir": {"isomer_shift_mm_per_s": 0.48, "quadrupole_splitting_mm_per_s": -1.46, "Vzz_1e21_V_per_m2": -9.47, "asymmetry": 0, "Vzz_axis": "along c"}}}, "ground_state": {"method": "r²SCAN", "program": "dft", "energy_above_hull_meV_per_atom": 21, "magnetic_order": "none"}, "notes_on_the_results": {"notes": ["The parameters are for atoms at rest. Velocities are for the γ ray of 73 keV. The splitting has the sign of eQVzz, for the ground level's tabulated quadrupole moment Q of +751 mb (Stone, IAEA, INDC(NDS)-0833, 2021).", "By Löwdin's projections in the DFT code, Ir's d orbitals hold 8.09 electrons, and dxy + dx²−y² − (dxz + dyz)/2 − dz² is +0.04, with z along the axis of Vzz. These counts move charge from anions to cations, so they compare only between sites with like neighbours, and to about 0.03 electron. A positive imbalance makes Vzz more positive, but uneven p orbitals, which aren't counted, often outweigh it.", "The isomer shift is against Ir metal, from the density at the nucleus by a straight line that is fitted to the measured shifts of 7 sites. So few sites make the known error itself unsure, and five of them are complex ions, which we calculated in salts of our own choice."]}, "run_times": {"this_property": ["r²SCAN single point with electric field gradients (10 atoms, 2,890 k-points): 88 s on 4 vCPUs (Intel Xeon).", "r²SCAN single point with electric field gradients on a coarser k-mesh as a check (10 atoms, 1,352 k-points): 1.7 min on 4 vCPUs (Intel Xeon).", "r²SCAN single point (10 atoms, 845 k-points): 59 s on 4 vCPUs (AMD EPYC).", "Together these used 17 vCPU-minutes."]}}